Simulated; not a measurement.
{"formula": "La8Ge3Se5", "space_group": "R-3m", "property": "relaxed structure and formation energy", "method": {"name": "r²SCAN+rVV10", "program": "dft"}, "notes": ["A learned potential took the relaxation's first steps, and DFT finished it. No distortion of lower symmetry was looked for, except any that an order of spins or orbitals brings, so the crystal may be unstable against one.", "The hull is built from a list of measured and predicted phases of these elements, in the same method. Most of those were relaxed by a learned potential and then loosely by DFT, which in a few left the potential's cell as it was.", "The states at the Fermi level are averaged over about 0.1 eV.", "A label such as La1 counts that element's sites, in the structure's order.", "The formation energy is relative to double hcp La, diamond Ge and trigonal Se.", "Our list of phases has no other structure of this formula, so none was compared."], "structure": {"cell": {"a": 8.727, "c": 21.345}, "sites": [["La", "6c", 0, 0, 0.2472], ["La", "18h", 0.1638, 0.8362, 0.0862], ["Ge", "9d", 0.5, 0, 0.5], ["Se", "3a", 0, 0, 0], ["Se", "3b", 0, 0, 0.5], ["Se", "9e", 0.5, 0, 0]], "relaxed_in": "r²SCAN+rVV10", "before_relaxation": {"source": "a guess, made by putting other elements into another crystal's structure, and relaxing or resizing it with learned potentials", "space_group": "R-3m", "cell": {"a": 8.734, "c": 21.649}, "sites": [["La", "6c", 0, 0, 0.247], ["La", "18h", 0.1633, 0.8367, 0.0871], ["Ge", "9d", 0.5, 0, 0.5], ["Se", "3a", 0, 0, 0], ["Se", "3b", 0, 0, 0.5], ["Se", "9e", 0.5, 0, 0]]}}, "values": {"formation_energy_eV_per_atom": -1.864, "energy_above_hull_meV_per_atom": 4, "cohesive_energy_eV_per_atom": 5.58, "band_gap_eV": 0.0, "states_at_fermi_level_per_eV_per_atom": 0.28, "unenhanced_sommerfeld_coefficient_mJ_per_K2_per_mol_of_atoms": 0.66, "density_g_per_cm3": 6.1, "volume_Å3_per_atom": 29.33, "magnetic_order": "none", "dimensions_of_bonding": 3, "is_polar": false, "nearest_neighbours_Å": {"La–Ge": 3.03, "La–Se": 3.08}, "neighbours": {"La1": "3 Ge at 3.05 Å and 3 Se at 3.12 Å", "La2": "2 Ge at 3.03 Å and 4 Se (2 at 3.08 and 2 at 3.14 Å)", "Ge": "6 La (4 at 3.03 and 2 at 3.05 Å) [octahedron]", "Se1": "6 La at 3.08 Å [SeLa₆ octahedron]", "Se2": "6 La at 3.08 Å [SeLa₆ octahedron]", "Se3": "6 La (2 at 3.12 and 4 at 3.14 Å) [SeLa₆ octahedron]"}, "lowest_mixture_of_other_formulas": [{"formula": "La3GeSe2", "space_group": "Immm", "share_of_atoms": 0.938, "formation_energy_eV_per_atom": -1.928, "structure_is_from": "OQMD"}, {"formula": "LaGe", "space_group": "Cmcm", "share_of_atoms": 0.062, "formation_energy_eV_per_atom": -0.961, "structure_is_from": "the Materials Project"}], "energy_above_that_mixture_meV_per_atom": 4}, "notes_on_the_results": {"notes": ["Through its 3 Se, La1 shares edges with 3 La, and corners with 9 La (La–Se–La 88 to 180°). Through its 4 Se, La2 shares edges with 5 La, and corners with 10 La (La–Se–La 88 to 180°). That count leaves out Ge.", "The relaxed crystal is itself among the listed phases, one built by analogy with a form of La₈Ge₃Se₄S.", "No lower state came from starting with parallel spins.", "Its electrons could fill whole bands, but these overlap the next by at least 0.93 eV."], "on_the_method": {"known_error": "On compounds with a large volume per atom in our tests, it missed measured formation enthalpies by 0.06 eV per atom and volumes by 1.7% on average. Its competing phases and elements may have used any of our builds. Put on one zero, their energies agreed within 0.13 meV per atom in nine of ten, but about one magnetic run in fifty ended in another state."}}, "run_times": {"relaxation_and_ground_state": ["The learned potential PET-MAD, first guess at the structure, which DFT may not use (16 atoms): 11 s on 4 vCPUs (Intel Xeon).", "r²SCAN+rVV10 single point, 2 runs (16 atoms): 26 s (4×4×4 k-mesh, light settings) and 39 s (3×3×3 k-mesh, spin-polarised) on 4 vCPUs (Intel Xeon).", "r²SCAN+rVV10 single point, 3 runs (16 atoms): from 16 s (4×4×4 k-mesh, spin-polarised, light settings) to 21 s (6×6×6 k-mesh) on 16 vCPUs (Intel Xeon), summing to 54 s.", "r²SCAN+rVV10 relaxation (16 atoms, 108 k-points, 5 steps): 40 s on 16 vCPUs (Intel Xeon).", "r²SCAN+rVV10 single point with band energies (16 atoms, 98 k-points, bands at 60 k-points): 60 s on 16 vCPUs (Intel Xeon).", "Together these used 46 vCPU-minutes."]}}